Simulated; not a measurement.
{"title": "Electromigration: the electrons' wind on dissolved Ti as it jumps into a vacancy of Ru", "method": "Plane-wave PAW DFT, at 570 eV with a Fermi–Dirac smearing of 0.1 eV and no spin–orbit coupling, in a cell of 72 sites at the cold lattice. r²SCAN relaxed this named jump's ends, from shaken starts, and its path, by a nudged elastic band of five images, and searched its start and top for lower electronic states. Other routes through the crystal weren't searched here. On a spline through that band, and with no further relaxation, 9 images (half of them by symmetry) gave self-consistent Hamiltonians on 6×6×6 k-points, which the program projected on s, p and d orbitals on 2×2×2. The highest energy is that of a parabola through the top three. The wind is from our own script, and not from that program. It sets each Hamiltonian into the infinite crystal, solves for the scattered waves at the Fermi level (broadened by 0.06 eV) to all orders, fills them as a current would with one relaxation time for all, and sums their work on the atom and its yielding neighbours. Between images it interpolates the Hamiltonians by a cubic, and takes more points of that wherever the force peaks. PBEsol, RPBE and LAK take the same path, scaled to each one's own volume of the crystal, and start from the same spin state. This is a jump in the bulk, whereas atoms in a thin line mostly move along its boundaries and faces. LAK's energies aren't given.", "our tests": "From cells of 64 sites to ones of 108 or 125, r²SCAN's K changed by 1 to 11% for the own atoms of Al, Cu and Mo, by 9 µΩ·cm (over half of a value near zero) for Rh's, and by 40% for Ni in NiAl. From about 100 sites to twice as many, it changed by 7% for that jump and by 4% for one of Al in CuAl2. Twice as many images changed it by 2% or less for Mn in Cu and Nb in Al3Nb, by 3 and 12 µΩ·cm (17% and nearly all, of values near zero) for Ir in IrAl and Rh in RhSi, and by 6 to 48% for Co in Cu, Rh, Ir, W and Co2Si, whose electronic state seems to switch on the way. A band of 11 images changed it by at most 5% in five crooked jumps, and twice the broadening raised Mo's by 11%. On unrelaxed jumps in PBEsol, a rough second route through the program's own linear response gave the force at the top within about 15% in Cu and Al and 35% in Mo. The single relaxation time is untested, and matters most where electrons and holes nearly cancel.", "lab check": "This method missed its lab check. Against 14 firmly measured effective charges times resistivities, nearly all in noble or simple metals, the main method had the wrong sign in 1 (sodium, whose cold cell distorted), and erred by a factor of 1.7 on average, with a wrong sign counted as tenfold. Against 14 less certain ones it had the wrong sign in 4, and the factor was 3.3. In transition metals its sign was wrong in 3 of 4. Most measurements include the direct force, and laboratories differ severalfold. We found none for Ru, Mo, Rh, Ir, W or a compound.", "host": {"formula": "Ru", "structure": "hcp", "space group": "P6_3/mmc (194)", "a, b and c in r²SCAN, Å": [2.705, 2.705, 4.264]}, "jump": {"sites": "from the Ru site to another", "length, Å": 2.7, "in units of a, b and c": [1.0, 1.0, 0.0], "its path, in r²SCAN": "With its copies this jump leads only within layers."}, "result": {"about": "K is the current's work over the whole jump, divided by the jump's length, the charge e and the current density. It's negative where the atom is pushed along the electrons' flow, towards the anode, and K over the metal's resistivity is the wind's part of this jump's effective charge Z*. The field's direct force isn't in it. An element's measured Z* combines all the jumps that carry it through the crystal, and a solute's also has the flow of vacancies around it.", "the wind's coefficient K, in µΩ·cm, for a current along the jump": {"r²SCAN": 77, "PBEsol": 72, "RPBE": 77, "LAK": 85}, "K with the Fermi level 0.05 eV lower and higher, in r²SCAN": [76, 78], "direction": "As calculated, with the current along the jump, the wind pushes it against the electrons' flow in each method, and their range is 17% of their mean. K's real sign may be the opposite, since this method often had the wrong sign against the few, uncertain measurements in transition metals.", "the size of its mean force at 10 MA/cm², in r²SCAN, eV/µm": 0.077, "the highest energy over the start, with no current, eV": {"r²SCAN": 1.04, "PBEsol": 1.06, "RPBE": 0.96}, "rates": {"about": "The common logarithm of (kT/h) exp(−E/kT), per second, for this jump once the vacancy is there, with the highest energy as E. The prefactor is assumed, so it may be a power of ten or two off. In our tests, larger cells changed such barriers by up to 7%, or by up to about 2.5 powers of ten at 105 °C.", "105 °C": {"r²SCAN": -1.0, "PBEsol": -1.2, "RPBE": 0.1}, "400 °C": {"r²SCAN": 5.4, "PBEsol": 5.2, "RPBE": 6.0}}}, "along the path, in r²SCAN": {"the atom's progress along the jump at each image, Å": [0.11, 0.41, 0.72, 1.04, 1.36, 1.68, 2.0, 2.31, 2.6], "energy at each image, eV": [0.0, 0.16, 0.5, 0.87, 1.04, 0.87, 0.5, 0.16, 0.0], "K in each stretch between images, µΩ·cm": [149, 108, 47, 36, 36, 47, 109, 149], "its nearest atoms in r²SCAN, Å": {"at the start": ["2 Ru at 2.63", "1 Ru at 2.65", "2 Ru at 2.67", "1 Ru at 2.70", "2 Ru at 2.71", "1 Ru at 2.74", "1 Ru at 2.78", "1 Ru at 2.85"], "at the top": ["1 Ru at 2.38", "2 Ru at 2.44", "1 Ru at 2.49"]}, "the whole defect's resistivity, µΩ·cm per at.%": {"by our script, with Ziman's formula, along the jump": {"at the start": 9.58, "at the middle image": 11.2}, "at the start, as a mean over directions": {"by that formula": 9.84, "by the program's own solver, in r²SCAN": 9.57}}}, "series": ["The electrons' wind on dissolved Ti in conductors for wiring", "The electrons' wind on atoms that jump 2.70 Å into a vacancy of Ru"], "structures, in r²SCAN": {"crystal": {"primitive vectors, Å": [[2.7045, 0.0, 0.0], [-1.3523, 2.3422, 0.0], [0.0, 0.0, 4.2635]], "atoms, Å": ["Ru 0 1.5615 1.0659", "Ru 1.3523 0.7807 3.1976"], "supercell, in primitive vectors": [[2, 4, 0], [-4, -2, 0], [0, 0, 3]]}, "the jump's two sites, Å": [[0.0, 1.5615, 1.0659], [1.3523, 3.9036, 1.0659]], "the atom and its nearest at the start, from its first site": ["Ti 0.037 0.106 0", "Ru 0.008 1.596 2.167", "Ru 0.008 1.596 -2.167", "Ru -1.361 2.359 0", "Ru 1.362 -0.768 -2.144", "Ru 1.361 -0.768 2.145", "Ru -1.351 -0.79 -2.141", "Ru -1.352 -0.79 2.142", "Ru 2.742 -0.012 0", "Ru -2.697 0.006 0", "Ru 1.342 -2.344 0", "Ru -1.357 -2.376 0", "Ru 2.657 1.572 2.109", "Ru 2.657 1.572 -2.109", "Ru -2.703 1.555 -2.127", "Ru -2.703 1.555 2.127", "Ru -0.002 -3.113 -2.123", "Ru -0.002 -3.113 2.123", "Ru -0.001 0.004 -4.251", "Ru -0.001 0.004 4.251"], "the atom and its nearest at the top, from its first site": ["Ti 0.765 1.123 -0.001", "Ru 2.828 -0.069 0", "Ru -0.038 1.584 -2.259", "Ru -0.038 1.584 2.259", "Ru -1.397 2.368 0", "Ru 2.679 1.559 -2.128", "Ru 2.679 1.56 2.128", "Ru 1.342 -0.758 2.126", "Ru 1.342 -0.76 -2.126", "Ru 4.043 2.348 0", "Ru 1.343 -2.333 0", "Ru 1.367 3.859 -2.117", "Ru 1.366 3.859 2.118", "Ru -1.309 -0.773 -2.118", "Ru -1.309 -0.773 2.118", "Ru 0.025 4.66 0", "Ru -2.669 -0.007 0"]}, "run_times": ["r²SCAN relaxation of the perfect crystal (2 atoms): 9 s on 8 vCPUs (AMD EPYC).", "r²SCAN relaxations and nudged elastic band in the DFT code (71 atoms): 4,497 s on 16 vCPUs (AMD EPYC).", "r²SCAN single points along a jump, with their models in local orbitals, in the DFT code (71 atoms): 6,431 s on 16 vCPUs (Intel Xeon).", "PBEsol stresses of the perfect crystal, for its volume, in the DFT code (2 atoms): 14 s on 8 vCPUs (AMD EPYC).", "PBEsol single points along a jump, with their models in local orbitals, in the DFT code (71 atoms): 2,300 s on 16 vCPUs (Intel Xeon 6975P-C).", "RPBE stresses of the perfect crystal, for its volume, in the DFT code (2 atoms): 15 s on 8 vCPUs (AMD EPYC).", "RPBE single points along a jump, with their models in local orbitals, in the DFT code (71 atoms): 2,426 s on 16 vCPUs (Intel Xeon 6975P-C).", "LAK stresses of the perfect crystal, for its volume, in the DFT code (2 atoms): 19 s on 8 vCPUs (AMD EPYC).", "LAK single points along a jump, with their models in local orbitals, in the DFT code (71 atoms): 5,836 s on 16 vCPUs (Intel Xeon Platinum 8259CL).", "r²SCAN residual resistivity in the DFT code, in which at least one calculation stopped for want of memory: 1,240 s on 16 vCPUs (Intel Xeon).", "r²SCAN residual resistivity in the DFT code (71 atoms): 23 s on one H100."]}